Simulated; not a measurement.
{"formula": "(NH4)2MnCl4·2H2O", "space_group": "I-42m", "property": "magnetic ground state among collinear orders", "method": {"name": "r²SCAN+U+rVV10 (U = 1.7 eV on Mn)", "program": "dft", "known_error": "On oxides and halides with a U in our tests, it told rightly whether a magnet has a net moment or is an antiferromagnet in 158 of 184, missed measured ordered moments by 0.3 μB on average, and gave an order to 10 of 11 that really have none. Its competing phases and elements may have used any of our builds. Put on one zero, their energies agreed within 0.13 meV per atom in nine of ten, but about one magnetic run in fifty ended in another state."}, "notes": ["The moments are spins alone, and a site's is that within a sphere whose radius is about 0.4 of its atom's shortest bond.", "In our tests on oxides of divalent Mn or Ni, the gap in r²SCAN with a U was mostly too narrow, by up to 1.8 eV."], "caution": "Some of these results are doubtful; see the notes after them.", "values": {"magnetic_order": "antiferromagnetic", "kind_of_order_is_decided_in_this_method": true, "net_moment_μB_per_formula_unit": 0.0, "site_moments_μB": {"Mn": [4.24, -4.24]}, "list_of_orders": [{"order": "the ground state's order (spins opposed in all of the Mn–Mn pairs at 6.62 Å and none at 7.39 Å)", "energy_meV_per_magnetic_atom": -1.7}, {"order": "spins opposed in half of the Mn–Mn pairs at 6.62 Å and all at 7.39 Å", "energy_meV_per_magnetic_atom": -1.4}, {"order": "spins opposed in half of the Mn–Mn pairs at 6.62 Å and half at 7.39 Å", "energy_meV_per_magnetic_atom": -1.2}, {"order": "parallel spins", "energy_meV_per_magnetic_atom": 0}]}, "structure": {"cell": {"a": 7.388, "c": 8.132}, "sites": [["N", "4d", 0, 0.5, 0.25], ["H", "8i", 0.0747, 0.0747, 0.3369], ["H", "16j", 0.0747, 0.4142, 0.8234], ["Mn", "2a", 0, 0, 0], ["O", "4e", 0, 0, 0.2655], ["Cl", "8i", 0.2436, 0.2436, 0.9949]], "relaxed_in": "r²SCAN+U+rVV10 (U = 1.7 eV on Mn)", "starting_structure": "a calculated one from the Materials Project"}, "ground_state": {"method": "r²SCAN+U+rVV10", "program": "dft", "energy_above_hull_meV_per_atom": 0}, "notes_on_the_results": {"notes": ["By their coarse meshes of k-points, the list's energies can be several meV off.", "Spins are opposed in all of the Mn–Mn pairs at 6.62 Å and in none at 7.39 Å. The spins form alternating (001) layers, 4.1 Å apart. With its spins parallel, the net moment is 5.00 μB per formula unit, which counts the spin outside the spheres too.", "This is the lowest state found from four collinear starts. The list's distances and energies, per Mn, are from rougher runs with fewer k-points, on the structure relaxed from parallel spins. With the full k-points, and relaxed only where that promised a gain, this state lies 1.8 meV per Mn below parallel spins. Relaxing this order promised next to no gain, so its structure is the one to which the parallel start relaxed."]}}